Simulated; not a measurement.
{"step": "Si2H6* → SiH3SiH2* + H*", "face": "tetragonal MoSi₂(110)", "about": "Part of a network of reactions for the thermal atomic layer deposition of MoSi2 on itself. The slab was cut from the crystal at rev-vdW-DF2's lattice (a = 3.215, c = 7.867 Å), and is 6.8 Å thick, with its lowest 50% of atoms held and Mo and Si outermost. In rev-vdW-DF2 its surface energy is 8% above that of the lowest face that was tried, (112), at chemical potentials midway between those of the film's equilibria with its two neighbouring solids. In rev-vdW-DF2's tests of this slab with Cl, CO and an adatom, a finer k-mesh than the energies' moved an energy of adsorption by up to 0.005 eV (0.2%), a wider cell (where the site was the same) by 0.007 eV (0.3%), and more held layers by 0.04 eV (2.1%), where the percentages are of those energies' mean size. The film is taken to be this form of the crystal, though it may grow in another, or be amorphous.", "method": "Plane-wave PAW DFT in our DFT code. rev-vdW-DF2 made the structures and vibrations, from starts that learned potentials proposed, and r²SCAN+rVV10, optB88-vdW and RPBE are single points on those structures. optB88-vdW is close kin to rev-vdW-DF2, so their agreement shows little, and RPBE has no dispersion, so it binds large fragments too weakly. A star marks what is adsorbed. Each fragment is alone in its cell on a clean face, where a film that grows is crowded and rough. Energies are electronic, with no zero-point energy unless they say so. The slab is Mo28Si56, with its lowest 42 atoms held, in a cell of 1.25 nm² by 22.5 Å, with a dipole correction. Its k-mesh is 2×2 shifted for structures and 3×3 for energies, which are extrapolated from a Gaussian smearing of 0.2 eV. Each energy had a search for lower electronic states. rev-vdW-DF2's also tested for a magnet, and the other methods have spin only where it found one. Wavenumbers are with the slab held still, so by the reduced mass the stretch of a bond to one of its atoms is too low, by up to about half where that atom is much the lighter. Reactants and products are each at their lowest found, and apart, from runs that aren't among those timed here. For a metal complex that any cycle doses, a whole silane, H2, O2, O3 and N2O, that is only among the forms in which it lands from the gas. Free molecules and solids were relaxed in rev-vdW-DF2 too, in cells and meshes of their own, and each method has one cutoff for them and the slab. Atoms count as bonded within 1.22 times the sum of their covalent radii plus 0.1 Å, and hollows of different stacking aren't told apart.", "search": "The learned potential PET-MAD began 18 scans and 40 guesses with the bonds half made, and refined the lowest, which it also tried at 24 other places. Another learned potential climbed from 32 copies of the lowest tops. DFT tried 3 of the lowest paths, and a lower one may exist. Moves between sites and conformers are taken to be faster than the step. One calculator jumped between all these structures, which is the likely cause of any warning on its trajectory's energy.", "known_errors": ["Against 15 barriers of small molecules on Ru, Rh, Ir and NiAl, derived from measurements (three are those of functionals that match molecular beams, one of them RPBE), the mean absolute error was 0.41 eV (46% of the mean size) in rev-vdW-DF2, 0.50 (55%) in r²SCAN+rVV10, 0.35 (39%) in optB88-vdW and 0.16 (18%) in RPBE. On average rev-vdW-DF2 put the 7 from the gas 0.56 eV (77%) too low, the 5 splittings on the surface 0.29 eV (31%) too low and the 3 recombinations 0.28 eV (22%) too high. In rev-vdW-DF2, 29 differences between them of over 0.2 eV (0.87 on average) were 58% off, and 86% had the right sign. So rev-vdW-DF2 missed our pass mark (0.2 eV and 25%, with differences under 50% off and 85% right in sign). RPBE met it. Trends between faces are barely tested. No measured case had a halogen, a precursor or a large ligand, or was on Mo or a silicide.", "A random 162 steps were searched again on PET-MAD alone, about three times as hard and from another seed. In rev-vdW-DF2 its top was over 0.1 eV lower (about 14% of a typical barrier) in 24, and that much higher in 11. Only 10 of the lower ones were converged saddles that lead to the products, and those were at most 0.5 eV lower.", "As a test of the program alone, VASP made r²SCAN+rVV10 single points on the same structures for 1099 steps of smaller fragments without spin. Its barriers differed from our DFT code's by a mean 0.004 eV (0.6% of their mean size), and by at most 0.03."], "outcome": "The top is a saddle that was converged on DFT's forces, with a negative curvature along its mode. DFT relaxations from its two sides gave the structures before and after it. Those could stop at 0.05 eV/Å, so either may be a shelf and no true minimum.", "top_above_the_reactants_eV": {"r²SCAN+rVV10": 0.92, "optB88-vdW": 0.78, "RPBE": 0.82}, "top_above_the_free_molecule_eV": {"r²SCAN+rVV10": -1.39, "optB88-vdW": -1.13, "RPBE": -0.33, "signs": "agree"}, "rates": {"about": "By transition-state theory, at kT/h over the highest in free energy of the top and the two sides, with no tunnelling, diffusion or count of equivalent paths. Where two fragments meet, a constant is per site, and is to be multiplied by both coverages. The adsorbate's atoms vibrate harmonically on a rigid slab, with imaginary modes and those under 50 cm⁻¹ raised to that, which understates the entropy of what is loosely bound.", "°C": [200, 300, 400], "forward": {"rev-vdW-DF2_zero_point_change_to_the_top_eV": -0.05, "rev-vdW-DF2_prefactor_over_the_top_at_300_°C_per_s": "1.1e+13", "log10_rate_constant_per_s": {"rev-vdW-DF2": [4.7, 6.2, 7.3], "r²SCAN+rVV10": [3.7, 5.4, 6.6], "optB88-vdW": [5.2, 6.6, 7.6], "RPBE": [4.8, 6.3, 7.3], "range": [1.5, 1.2, 1.0], "range_without_RPBE": [1.5, 1.2, 1.0]}}, "backward": {"rev-vdW-DF2_zero_point_change_to_the_top_eV": 0.03, "rev-vdW-DF2_prefactor_over_the_top_at_300_°C_per_s": "1.2e+13", "log10_rate_constant_per_s": {"rev-vdW-DF2": [0.7, 2.8, 4.4], "r²SCAN+rVV10": [-0.7, 1.7, 3.4], "optB88-vdW": [1.8, 3.8, 5.2], "RPBE": [1.9, 3.9, 5.3], "range": [2.6, 2.2, 1.9], "range_without_RPBE": [2.5, 2.1, 1.8]}}, "from_the_gas": {"about": "Of an ideal gas that is trapped at every collision, and then either leaves or takes this step, on 15 sites a nm².", "collisions_per_site_and_s_at_10_Pa": [10000.0, 9300.0, 8600.0], "log10_chance_per_collision": {"rev-vdW-DF2": [0.0, 0.0, 0.0], "r²SCAN+rVV10": [0.0, 0.0, 0.0], "optB88-vdW": [0.0, 0.0, 0.0], "RPBE": [-0.5, -1.0, -1.4], "range": [0.5, 1.0, 1.4], "range_without_RPBE": [0.0, 0.0, 0.0]}}}, "in_rev-vdW-DF2": {"apart": {"Si2H6*": "Si to 1 Mo and 1 Si (×2); H to 1 Mo (×2)", "H*": "H to 1 Mo", "SiH3SiH2*": "Si to 1 Mo and 2 Si; H to 1 Mo (×2); Si to 1 Mo and 1 Si"}, "along_the_path": {"before": {"eV_against_the_top_on_the_structures_mesh": -0.81, "parting_Si1–H3_Å": 1.78, "bonded": "Si to 1 Mo and 1 Si (×2); H to 1 Mo (×2)"}, "top": {"eV_against_the_top_on_the_structures_mesh": 0.0, "parting_Si1–H3_Å": 3.41, "bonded": "Si to 1 Mo and 1 Si (×2); H to 1 Si; H to 1 Mo"}, "after": {"eV_against_the_top_on_the_structures_mesh": -0.3, "parting_Si1–H3_Å": 3.79, "bonded": "Si to 1 Mo and 1 Si (×2); H to 1 Si; H to 1 Mo"}}, "at_the_top": {"bonds_to_the_slab_Å": {"Si1–Si(s)": [2.54], "Si1–Mo(s)": [2.54], "H3–Si(s)": [1.52], "Si5–Si(s)": [2.49], "Si5–Mo(s)": [2.56], "H7–Mo(s)": [1.8]}, "own_bonds_Å": {"Si1–H2": 1.51, "Si1–H4": 1.51, "Si1–Si5": 2.62, "Si5–H6": 1.5, "Si5–H7": 1.79, "Si5–H8": 1.5}, "bader_charge_e": -0.98, "bader_charges_e": {"Si1": 1.15, "H2": -0.65, "H3": -0.59, "H4": -0.62, "Si5": 1.44, "H6": -0.64, "H7": -0.44, "H8": -0.63}, "work_function_eV": {"clean": 4.45, "with_it": 4.65}, "d_band_centre_of_the_bonded_atoms_when_clean_eV": -0.11, "largest_move_of_a_slab_atom_Å": 0.21, "wavenumbers_cm-1": "514i 89 108 148 233 275 281 379 387 415 503 541 577 635 693 856 864 891 1598 1890 2042 2058 2088 2105", "structure_Å": "Si1 0.00 0.00 2.19; H2 1.44 -0.01 2.65; H3 -1.34 3.09 1.61; H4 -0.84 0.27 3.41; Si5 -0.77 -2.51 2.19; H6 0.27 -3.30 2.93; H7 -1.81 -3.87 1.66; H8 -1.82 -2.02 3.14; Si(s) 0.19 -1.47 0.13; Mo(s) -0.66 0.98 -0.05; Si(s) -1.53 3.59 0.19; Mo(s) -1.54 -3.44 -0.07"}}, "doubts": ["Some of these results are doubtful; see the notes after them."], "notes_on_the_results": {"doubts": ["On PET-MAD the molecule broke as it landed in 9 of 40 tries, so it probably also has a faster way to split than this one."]}, "run_times": ["a search for a fragment's poses with the learned potential PET-MAD (92 atoms): 414 s on 16 vCPUs (AMD EPYC).", "a search for a step's saddles with the learned potential PET-MAD (92 atoms): 1,252 s on 16 vCPUs (AMD EPYC).", "rev-vdW-DF2 search for a saddle and its ends in our DFT code, with the learned potential PET-MAD choosing the steps, 2 runs (92 atoms): 116 to 1,283 s each on 16 vCPUs (AMD EPYC).", "rev-vdW-DF2 relaxation of a slab in our DFT code (84 atoms): 23 s on 16 vCPUs (AMD EPYC).", "rev-vdW-DF2 single point on a slab in our DFT code, with a search for lower electronic states, 3 runs (84 to 92 atoms): 35 to 403 s each on 16 vCPUs (AMD EPYC, Intel Xeon).", "r²SCAN+rVV10 single point on a slab in our DFT code, with a search for lower electronic states, 2 runs (84 to 92 atoms): 195 to 251 s each on 16 vCPUs (Intel Xeon).", "optB88-vdW single point on a slab in our DFT code, with a search for lower electronic states, 2 runs (84 to 92 atoms): 39 to 63 s each on 16 vCPUs (AMD EPYC, Intel Xeon).", "RPBE single point on a slab in our DFT code, with a search for lower electronic states, 2 runs (84 to 92 atoms): 101 to 111 s each on 16 vCPUs (Intel Xeon).", "searches for saddles and their ends with a learned potential, and not DFT (92 atoms): 20 s on one shared H100.", "rev-vdW-DF2 force constants of an adsorbate by finite differences in our DFT code, 2 runs (92 atoms): 497 to 510 s each on 16 vCPUs (Intel Xeon)."]}